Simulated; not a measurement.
{"formula": "Cs2FeO4", "space_group": "Pnma", "property": "band gap", "method": {"name": "HSE06, without phonons or spin–orbit coupling", "program": "dft", "known_error": "In our tests on 44 magnetic insulators of 3d metals, HSE06 missed the measured gap, mostly an edge of absorption, by 0.7 eV on average, and was usually too wide."}, "notes": ["The least direct gap is taken within one spin.", "HSE06's band edges were sought on its k-mesh, at points where the ground state's bands lie at or near their edges, and where its own levels pointed to a narrower gap. So a place that symmetry doesn't fix is usually taken from those bands, and is only rough.", "Excitations within a partly filled d shell can absorb light far below this gap.", "Coordinates of k are in the reciprocal axes of the conventional cell.", "The remaining notes are on the crystal's structure and ground state.", "r²SCAN+U can choose the wrong magnetic order, or give one to a crystal that really has none."], "caution": "The crystal's structure or ground state is in some doubt; see the notes after the results.", "structure": {"cell": {"a": 8.429, "b": 6.274, "c": 11.113}, "sites": [["Cs", "4c", 0.0152, 0.25, 0.1939], ["Cs", "4c", 0.3338, 0.25, 0.9087], ["Fe", "4c", 0.2625, 0.25, 0.5811], ["O", "4c", 0.2038, 0.25, 0.4397], ["O", "4c", 0.4564, 0.25, 0.5891], ["O", "8d", 0.1916, 0.036, 0.6473]], "relaxed_in": "r²SCAN+U (U = 2.5 eV on Fe)", "starting_structure": "a calculated one from the Materials Project"}, "values": {"band_gap_eV": 3.49, "gap_type": "indirect", "valence_top_at": "near k = (0, 0.2, 0)", "conduction_bottom_at": "zone-boundary point k = (0, 0.5, 0.5)", "least_direct_gap_eV": 3.53, "least_direct_gap_at": "near k = (0, 0.08, 0)", "sizes_of_the_largest_moments_within_atomic_spheres_μB": {"Fe": 1.47}}, "ground_state": {"method": "r²SCAN+U", "program": "dft", "energy_above_hull_meV_per_atom": 45, "band_gap_eV": 2.11, "magnetic_order": "ferromagnetic", "kind_of_order_is_decided_in_this_method": false}, "notes_on_the_results": {"notes": ["Both edges belong to the majority spin.", "The remaining notes are on the crystal's structure and ground state.", "The magnetic order is undecided, since the lowest states are too close to rank with confidence.", "The gap depends on the order: in r²SCAN+U and on the same k-points, another state, with opposed spins and no net moment, has a gap that is 0.14 eV wider."]}, "run_times": {"this_property": ["HSE06 single point with band energies (28 atoms, 18 k-points, bands at 10 k-points, spin-polarised): 87 s on 32 vCPUs (AMD EPYC)."]}}